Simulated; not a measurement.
{"formula": "Sr2MgAg3In4", "space_group": "P-4m2", "property": "plasma frequency and Fermi velocity", "method": {"name": "r²SCAN", "program": "The DFT code and BoltzTraP2 26.3.1", "known_error": "In our tests on 28 metals, its plasma frequencies missed the measured ones by 13% in the median and were mostly too high, most of all in the magnets Fe and FeSn, at 1.7 and 2.6 times the measured."}, "notes": ["BoltzTraP2 interpolated the bands from 528 irreducible k-points. The sums over the Fermi surface are at 300 K, without spin–orbit coupling. The plasma frequency is Drude's, unscreened. All electrons are taken to have one mean free path λ, which isn't calculated. Correlations that make electrons heavier are left out."], "structure": {"cell": {"a": 4.588, "c": 12.286}, "sites": [["Sr", "2g", 0, 0.5, 0.2563], ["Mg", "1a", 0, 0, 0], ["Ag", "1b", 0.5, 0.5, 0], ["Ag", "2g", 0, 0.5, 0.636], ["In", "1c", 0.5, 0.5, 0.5], ["In", "1d", 0, 0, 0.5], ["In", "2g", 0, 0.5, 0.859]], "relaxed_in": "r²SCAN", "starting_structure": "a calculated one from the Alexandria database"}, "values": {"plasma_frequency_eV": 5.44, "rms_fermi_velocity_1e5_m_per_s": 7.48, "resistivity_times_mean_free_path_1e-16_ohm_m2": 13.0, "lowest_plasma_frequency_eV": 4.57, "highest_plasma_frequency_eV": 5.83, "resistivity_times_mean_free_path_along_best_axis_1e-16_ohm_m2": 11.0, "resistivity_times_mean_free_path_along_worst_axis_1e-16_ohm_m2": 20.0}, "ground_state": {"method": "r²SCAN", "program": "dft", "energy_above_hull_meV_per_atom": 83, "magnetic_order": "none"}, "notes_on_the_results": {"notes": ["The plasma frequency is 5.83 eV in the ab plane and 4.57 along c, with a root mean square of 5.44. On their own k-mesh, these sums have 0.52 states per eV and atom at the Fermi level.", "The resistivity times λ is 11.0 × 10⁻¹⁶ Ω m² in the ab plane and 20.0 along c, with a harmonic mean of 13.0."]}, "run_times": {"this_property": ["r²SCAN single point with band energies (10 atoms, 196 k-points, bands at 40 k-points): 25 s on 4 vCPUs (AMD EPYC).", "r²SCAN single point with band energies, 6 runs (10 atoms, 196 k-points): from 14 s (bands at 92 k-points) to 52 s (bands at 320 k-points) on 16 vCPUs (AMD EPYC), summing to 3.0 min.", "BoltzTraP2, band interpolation and Boltzmann transport, 4 runs (10 atoms, 9 bands): from 6 s (40 irreducible k-points) to 10 s (528 irreducible k-points) on 4 vCPUs (Intel Xeon), summing to 33 s.", "Together these used 52 vCPU-minutes."]}}